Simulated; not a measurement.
{"formula": "Li2PtH6", "space_group": "Fm-3m", "property": "point defect", "of": {"defect": "Ca on Li's site"}, "method": {"name": "HSE06 supercell at one k-point, with the atoms held where r²SCAN left them after a search in PBEsol, and corrected for its size", "program": "VASP 6.6.1, with our DFT code for the band gap and the permittivities, and pydefect 0.10.1 for the correction"}, "notes": ["Charges from +1 to −1 were calculated, in a supercell of 72 atoms whose images lie 9.5 Å apart. There, at one mean-value k-point, away from Γ, VASP relaxed twelve defect structures with PBEsol, and then, with r²SCAN, the best at each charge that the defect held. A relaxation stops, often at its first step in the second functional, once it is predicted to gain under 4 meV more in the first or 8 meV in the second, and that gain is counted. One that runs out of steps may have up to 50 meV left. The size correction (after Kumagai and Oba) uses a static permittivity of 12.3.", "Only the nearest neighbours are listed, so longer bonds may be left out.", "A shallow level's depth isn't the hybrid's own, since the model takes its mass and permittivity from the study in r²SCAN. In such a compound of Pt, HSE06's gap may be too wide as well as too narrow, and the levels' depths err with it.", "The remaining notes are on the crystal's structure and ground state.", "The gap in r²SCAN is typically 20 to 30% too narrow, by our tests."], "values": {"host_band_gap_eV": 3.9, "stable_charges": [1, 0], "transition_levels": [{"charges": "+1/0", "above_valence_band_eV": 3.86, "below_conduction_band_eV": 0.03, "kind": "shallow donor"}]}, "structure": {"cell": {"a": 6.692}, "sites": [["Li", "8c", 0.25, 0.25, 0.25], ["Pt", "4a", 0, 0, 0], ["H", "24e", 0.2436, 0, 0]], "relaxed_in": "r²SCAN", "starting_structure": "a calculated one from the Materials Project"}, "ground_state": {"method": "r²SCAN", "program": "our DFT code", "energy_above_hull_meV_per_atom": 0, "magnetic_order": "none"}, "notes_on_the_results": {"notes": ["VASP then ran HSE06 on two of the defect's structures and on the perfect cell, with the atoms held. Those are the states that were stable in r²SCAN or might become so, and the hybrid hasn't tested any other charge. The valence-band top is the perfect cell's highest level, moved by r²SCAN's step from its k-point to the true top, and the gap of 3.9 eV is HSE06's by our DFT code. These values leave out spin–orbit coupling, which narrows the ground state's gap by 0.06 eV.", "As the Fermi level rises through the gap, the defect's charge goes from +1 to 0. (+1/0) is shallow: no deeper state of its electron was found, and a hydrogen-like model with a calculated band mass of 0.38 free-electron masses binds it by roughly 0.034 eV. No negative state was found to be stable in the gap.", "Counting from the valence-band top, the study from r²SCAN's energies, in the same gap, has (+1/0) shallow, about 0.034 eV from the conduction-band bottom by a hydrogen-like model.", "At a charge of +1, it has 12 H at 2.45 Å and 4 Pt at 2.94 to 2.97 Å, where Li had 12 H at 2.37 Å and 4 Pt at 2.90 Å.", "This method can miss carriers that trap themselves on low-spin Co in its oxides, so it may miss one on Pt here, and a shallow level may in truth be deep. At a charge of −1 the extra electrons spread widely from each of the search's usual starting structures that settled in PBEsol, whose conduction band lies too low. So four distorted starting structures were relaxed again at a k-point where that band lies 0.79 eV higher. The lowest structure that kept those electrons localised wasn't the best at that charge back at the usual k-point. A DX centre isn't ruled out."], "on_the_method": {"known_error": "Twenty donors' levels were 0.13 eV from measured ones on average, but the eight deeper than 0.1 eV were 0.3 off and the worst 1.2."}}, "run_times": {"this_property": ["Our DFT code, HSE06 single point with band energies (9 atoms, 4×4×4 k-mesh, bands at 2 k-points): 4 s on 16 vCPUs (Intel Xeon).", "Our DFT code, r²SCAN single point with band energies (9 atoms, 6×6×6 k-mesh, bands at 4 k-points): 3 s on 4 vCPUs (AMD EPYC).", "Our DFT code, r²SCAN DFPT Γ-point phonons, permittivity and Born charges with their ground state (9 atoms, 5×5×5 k-mesh, 6×6×6 k-mesh for the field's response in a reduced basis, 10×10×10 k-mesh for the sum of the electric susceptibility): 71 s on 4 vCPUs (Intel Xeon).", "pydefect, finite-size charge corrections, 14 runs: 2 to 3 s each on 4 vCPUs, summing to 36 s.", "Its runs, timed or not, include those on the perfect crystal, and the semilocal search for the defect's structures."]}}